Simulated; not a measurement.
{"formula": "Rb8Au3OBr3", "space_group": "R-3m", "property": "Mössbauer parameters", "of": {"nucleus": "197Au"}, "method": {"name": "r²SCAN+rVV10", "program": "dft", "known_error": "Those of linear gold(I) were 11 to 38% too small, and those of square-planar gold(III) up to 1.9 mm/s off, most of all where the measured one is near zero."}, "notes": ["Spin–orbit coupling is left out, which can move the gradients at and beside Au. In our tests it moved some heavy elements' by next to nothing, and Bi's in Bi₂Se₃ by over half.", "Where the asymmetry is near 1, the signs and Vzz's axis say little.", "The line was fitted to shifts from −1.47 to +2.45 mm/s, so one outside that range may be further off.", "The remaining notes are on the crystal's structure and ground state.", "In our tests on compounds of Rh, Ir, Pd, Pt or Au with oxygen or a halogen, the gap in r²SCAN+rVV10 was typically 30 to 50% narrower than HSE06's, which may itself be too wide."], "values": {"sites": {"Au": {"isomer_shift_mm_per_s": null, "quadrupole_splitting_mm_per_s": -0.33, "Vzz_1e21_V_per_m2": -2.74, "asymmetry": 0.92, "Vzz_axis": "at 83° to its shortest bond (to Rb)"}}}, "structure": {"cell": {"a": 9.556, "c": 23.538}, "sites": [["Rb", "6c", 0, 0, 0.251], ["Rb", "18h", 0.136, 0.864, 0.5684], ["Au", "9d", 0.5, 0, 0.5], ["O", "3b", 0, 0, 0.5], ["Br", "9e", 0.5, 0, 0]], "relaxed_in": "r²SCAN+rVV10", "starting_structure": "a calculated one from the Alexandria database"}, "ground_state": {"method": "r²SCAN+rVV10", "program": "dft", "energy_above_hull_meV_per_atom": 69, "magnetic_order": "none"}, "notes_on_the_results": {"notes": ["The parameters are for atoms at rest. Velocities are for the γ ray of 77.3 keV. The splitting has the sign of eQVzz, for the ground level's tabulated quadrupole moment Q of +547 mb (Stone, IAEA, INDC(NDS)-0833, 2021).", "At Au the isomer shift comes out as +8.62 mm/s.", "By Löwdin's projections in the DFT code, Au's d orbitals hold 9.96 electrons, and dxy + dx²−y² − (dxz + dyz)/2 − dz² is 0.00, with z along the axis of Vzz. These counts move charge from anions to cations, so they compare only between sites with like neighbours, and to about 0.03 electron. A positive imbalance makes Vzz more positive, but uneven p orbitals, which aren't counted, often outweigh it.", "The isomer shift is against a source in Pt, from the density at the nucleus by a straight line that is fitted to the measured shifts of 12 sites. It misses those by nearly a fifth of their range, so the shift isn't given as a value."]}, "run_times": {"this_property": ["r²SCAN+rVV10 single point with electric field gradients (15 atoms, 4×4×4 k-mesh): 53 s on 4 vCPUs (Intel Xeon).", "r²SCAN+rVV10 single point (15 atoms, 4×4×4 k-mesh): 61 s on 4 vCPUs (Intel Xeon).", "Together these used 7.6 vCPU-minutes."]}}